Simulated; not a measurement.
{"formula": "Li2PtSb", "space_group": "F-43m", "property": "optical response and colour of a metal", "method": {"name": "r²SCAN", "program": "dft", "known_error": "In our tests on 21 metals, its reflectance near 633 nm missed the measured one by 4 percentage points in the median, but by 19 to 28 in copper, TiN and AuAl₂, and in an earlier test by 38 in VN."}, "notes": ["The spectrum is that of independent particles, without local fields or spin–orbit coupling. The free electrons' damping isn't calculated, but taken as 0.1 eV. The transitions between bands are smeared by 0.1 eV, and their lifetimes, which would smooth peaks and dips, are left out.", "A reflectance is a flat surface's at normal incidence, and the colour is that of its mirror reflection in daylight. They and ε are means over polarisations. The film is free-standing and has that mean ε, and the sunlight is AM1.5G. The sphere is far smaller than the wavelength, and a value for a range is a mean over photon energy. The dip is the lowest clear local minimum from 390 to 750 nm, and its place is only rough.", "The lowest plasmon is taken as the first energy at which ε₁ rises through zero with an ε₂ under 2, or under 5 if that zero is sharp. The strongest peak of energy loss can lie far higher."], "structure": {"cell": {"a": 6.309}, "sites": [["Li", "4a", 0, 0, 0], ["Li", "4c", 0.25, 0.25, 0.25], ["Pt", "4b", 0.5, 0.5, 0.5], ["Sb", "4d", 0.75, 0.75, 0.75]], "relaxed_in": "r²SCAN", "starting_structure": "a calculated one from the Materials Project"}, "values": {"unscreened_plasma_energy_of_free_electrons_eV": 6.18, "lowest_plasmon_eV": 2.1, "interband_onset_eV": null, "width_of_clear_window_above_plasmon_eV": 0.0, "reflectance_percent": {"450 nm": 24, "550 nm": 11, "633 nm": 56, "650 nm": 66}, "permittivity_at_633_nm": {"ε1": -2.2, "ε2": 1.6}, "dip_in_reflectance": {"wavelength_nm": 560, "reflectance_percent": 10}, "interband_ε2": {"0.5 eV": 18, "0.75 eV": 16, "1 eV": 5.5, "1.25 eV": 2.9, "1.5 eV": 2.0, "2 eV": 1.2, "3 eV": 6.3, "5 eV": 9.7}, "plasmonic_quality_−ε1/ε2_at_633_nm": 1.3, "colour_CIELAB": {"L*": 51, "a*": 40, "b*": -8, "C*": 41}, "sunlight_absorbed_by_an_opaque_piece_percent": 38, "daylight_through_a_10_nm_film_percent": 79, "absorption_of_a_small_sphere_in_water_um2_per_um3": {"400 to 700 nm": 28, "700 to 1350 nm": 7.7}, "mean_interband_ε2_from_800_to_2500_nm": 8.1}, "ground_state": {"method": "r²SCAN", "program": "dft", "energy_above_hull_meV_per_atom": 0, "magnetic_order": "none"}, "notes_on_the_results": {"notes": ["With the transitions between bands, the lowest plasmon lies at 2.10 eV, where the mean ε₁ rises through zero and ε₂, with the free electrons' part, is 1.7.", "Up to 8 eV, the mean ε₂ of the transitions between bands has local peaks of 11 at 4.5 eV and 11 at 7.3 eV. It is already over 1 at 0.3 eV, the lowest energy that is looked at, so no onset is given. It is over 1 at the plasmon, so no clear window, in which it would stay under 1, opens there.", "Between 0.5 and 5 eV, a small sphere of it in water absorbs with its most prominent peak at 1.89 eV, where its cross-section for each volume is 117 μm² per μm³ and ε is −3.4 + 1.7i. The sphere's plasmon needs ε₁ near −3.5 and a small ε₂."]}, "run_times": {"this_property": ["r²SCAN single point with independent-particle optics (4 atoms, 1,024 k-points, 25 empty bands): 23 s on 4 vCPUs (AMD EPYC)."]}}